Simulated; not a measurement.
{"formula": "TiPt3", "space_group": "Pm-3m", "property": "surface energy and work function", "of": {"face": "(1 1 1)", "termination": "TiPt3, with TiPt3 at 2.26 Å beneath it as cut"}, "method": {"name": "r²SCAN on a slab", "program": "dft", "known_error": "In our r²SCAN tests, work functions were 0.2 eV too low on average and up to 0.7 (37 faces of 16 crystals), and five elements' mean surface energies within 21% of measurement; compounds' are untested."}, "notes": ["The surface stress is rough: in our test on one face of a metal, it went from 0.8 to 1.9 N/m with the mesh and the thickness.", "The cut breaks 22.5 Pt–Pt (2.77 Å) and 22.5 Ti–Pt (2.77 Å) bonds per nm², for the two new faces together.", "The slab is bare and stoichiometric. A learned potential (PET-OMat) chose its cut and starting positions, from which r²SCAN relaxed it. A reconstruction may have been missed, and no other thickness was tried.", "The values leave out spin–orbit coupling."], "structure": {"cell": {"a": 3.921}, "sites": [["Ti", "1a", 0, 0, 0], ["Pt", "3c", 0, 0.5, 0.5]], "relaxed_in": "r²SCAN", "starting_structure": "a measured one from the Crystallography Open Database", "slab": {"atoms": 28, "thickness_A": 15.8, "surface_cell": {"a": 5.54, "b": 5.54, "gamma": 60.0}}}, "values": {"surface_energy_J_per_m2": 1.84, "work_function_eV": 5.25, "tensile_surface_stress_averaged_over_directions_N_per_m": 4.0, "outer_atoms_move_out_from_slab_middle_A": {"Ti": -0.13, "Pt": 0.01}}, "measured": ["The measured work function is 5.02 eV, for the clean (111) face, by ultraviolet photoelectron spectroscopy, on a single crystal (Moors et al., AVS 56th International Symposium & Exhibition, 2009).", "A measured value depends on the face, and on how clean and flat the surface was."], "ground_state": {"method": "r²SCAN", "program": "dft", "energy_above_hull_meV_per_atom": 0, "magnetic_order": "none"}, "run_times": {"this_property": ["The learned potential PET-OMat, first guess at the structure, which DFT may not use (4 atoms): 13 s on 4 vCPUs (AMD EPYC).", "The learned potential PET-OMat, screening and relaxations of candidate slabs, 3 runs (at most 112 atoms): from 26 s (1 face) to 72 s (8 faces) on 16 vCPUs (AMD EPYC), summing to 2.2 min.", "r²SCAN relaxation in a fixed cell, 6 runs (cell with vacuum): from 46 s (28 atoms, 49 k-points, 4 steps) to 5.2 min (48 atoms, 35 k-points, 4 steps) on 16 vCPUs, summing to 17 min.", "r²SCAN single point, 5 runs (cell with vacuum): from 17 s (28 atoms, 100 k-points) to 2.7 min (48 atoms, 70 k-points) on 16 vCPUs (AMD EPYC), summing to 7.6 min.", "r²SCAN single point, 6 runs: from 20 s (4 atoms, 3,332 k-points) to 2.2 min (16 atoms, 196 k-points, cell with vacuum) on 4 vCPUs (AMD EPYC), summing to 6.9 min.", "Together these used 7.5 vCPU-hours.", "These runs were for 6 cuts of its faces together."]}}